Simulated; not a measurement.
{"formula": "CaMgS2", "space_group": "P4/mmm", "property": "relaxed structure and formation energy", "method": {"name": "r²SCAN", "program": "dft", "known_error": "On compounds other than oxides and halides in our tests, it missed measured formation enthalpies by 0.06 eV per atom and volumes by 1.6% on average. Its competing phases and elements may have used any of our builds. Put on one zero, their energies agreed within 0.13 meV per atom in nine of ten, but about one magnetic run in fifty ended in another state."}, "notes": ["A learned potential took the relaxation's first steps, and DFT finished it. No distortion of lower symmetry was looked for, except any that an order of spins or orbitals brings, so the crystal may be unstable against one.", "The hull is built from a list of measured and predicted phases of these elements, in the same method. Most of those were relaxed by a learned potential and then loosely by DFT, which in a few left the potential's cell as it was.", "A label such as S1 counts that element's sites, in the structure's order.", "The formation energy is relative to fcc Ca, hcp Mg and orthorhombic S₈.", "The gap in r²SCAN is typically 20 to 30% too narrow, by our tests."], "structure": {"cell": {"a": 3.877, "c": 5.48}, "sites": [["Ca", "1a", 0, 0, 0], ["Mg", "1d", 0.5, 0.5, 0.5], ["S", "1b", 0, 0, 0.5], ["S", "1c", 0.5, 0.5, 0]], "relaxed_in": "r²SCAN", "before_relaxation": {"source": "a calculated one from the Open Quantum Materials Database", "space_group": "P4/mmm", "cell": {"a": 3.882, "c": 5.491}, "sites": [["Ca", "1a", 0, 0, 0], ["Mg", "1d", 0.5, 0.5, 0.5], ["S", "1b", 0, 0, 0.5], ["S", "1c", 0.5, 0.5, 0]]}}, "values": {"formation_energy_eV_per_atom": -1.989, "energy_above_hull_meV_per_atom": 80, "cohesive_energy_eV_per_atom": 4.41, "band_gap_eV": 2.82, "gap_is_direct": false, "least_direct_gap_eV": 3.02, "density_g_per_cm3": 2.59, "volume_Å3_per_atom": 20.59, "magnetic_order": "none", "dimensions_of_bonding": 3, "is_polar": false, "nearest_neighbours_Å": {"Ca–S": 2.74, "Mg–S": 2.74}, "neighbours": {"Ca": "6 S at 2.74 Å [CaS₆ octahedron]", "Mg": "6 S at 2.74 Å [MgS₆ octahedron]", "S1": "2 Ca at 2.74 Å and 4 Mg at 2.74 Å", "S2": "2 Mg at 2.74 Å and 4 Ca at 2.74 Å"}, "shortest_distances_of_other_pairs_Å": {"Ca–Mg": 3.88, "Ca–Ca": 3.88, "Mg–Mg": 3.88}, "lowest_mixture_of_other_formulas": [{"formula": "CaS", "space_group": "Fm-3m", "share_of_atoms": 0.5, "formation_energy_eV_per_atom": -2.461, "structure_is_from": "the Materials Project"}, {"formula": "MgS", "space_group": "Fm-3m", "share_of_atoms": 0.5, "formation_energy_eV_per_atom": -1.677, "structure_is_from": "the Materials Project"}], "energy_above_that_mixture_meV_per_atom": 80}, "notes_on_the_results": {"notes": ["Through its 6 S, Ca shares edges with 4 Ca and 8 Mg, and corners with 6 Ca (Ca–S–Ca 180°). Through its 6 S, Mg shares edges with 8 Ca and 4 Mg, and corners with 6 Mg (Mg–S–Mg 180°).", "Another structure of this formula, one from the Materials Project in space group R-3m, lies 51 meV per atom below the crystal. That structure has a formation energy of −2.040 eV per atom and 20.3 Å³ per atom, and is listed with 4 atoms in its primitive cell. On its own mesh of k-points, that structure's gap is 3.2 eV in r²SCAN.", "No moments survive from a start with parallel spins.", "The band gap is indirect, from Γ to M. The least direct gap lies at Γ."]}, "run_times": {"relaxation_and_ground_state": ["The learned potential PET-MAD, first guess at the structure, which DFT may not use (4 atoms): 13 s on 4 vCPUs (AMD EPYC).", "r²SCAN single point, 2 runs (4 atoms): 6 s (490 k-points) and 7 s (108 k-points, spin-polarised) on 4 vCPUs (AMD EPYC).", "r²SCAN relaxation (4 atoms, 108 k-points, 2 steps): 6 s on 4 vCPUs (AMD EPYC).", "r²SCAN single point with band energies, 2 runs (4 atoms, 108 k-points): 5 s (bands at 6 k-points) and 7 s (bands at 89 k-points) on 4 vCPUs (AMD EPYC).", "Together these used 2.9 vCPU-minutes."]}}